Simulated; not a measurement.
{"formula": "AgCrSe2", "space_group": "R3m", "property": "phonon spectrum", "method": {"name": "harmonic phonons by finite displacements in r²SCAN", "program": "The DFT code for the forces and phonopy 4.13 for the interpolation, with our own scripts for the force constants and sums", "known_error": "In our tests of r²SCAN on magnetic insulators, mostly with a U, the highest optical frequency at Γ, without any longitudinal shift, was typically 1% from the measured one and at worst 35% (17 crystals), and the entropy, which lacks the spins' part, up to 22% too low (4)."}, "notes": ["The force constants are from frozen waves at 8 distinct wavevectors, on a superlattice that is at least 14 Å across.", "The LO–TO splitting is from Born charges and ε∞ found by perturbation theory with PBEsol+U, on the crystal as relaxed in PBEsol+U, with a U of 2.8 eV on Cr, so the longitudinal modes and the highest frequency are less sure than the rest.", "The optical frequencies at Γ are without the shift of the longitudinal modes.", "The sums over the modes are given whether or not the crystal survives to each temperature, and leave out anharmonicity, thermal expansion and the spins' part.", "An instability between the calculated wavevectors could be missed, as could a weak one to a uniform strain.", "The Debye temperature is that of a Debye spectrum with the same mean frequency, and can lie far from the usual one, which rests on the sound waves.", "The dispersion's lines are in the reciprocal axes of the conventional cell, and run from Γ up to the wave that doubles the primitive cell. A point with * is interpolated, which is least sure for the lowest branches, and can make a real mode imaginary. At ζ = 0 the longitudinal modes have their shift for that direction.", "Wavevectors q are in the reciprocal axes of the conventional cell.", "The remaining notes are on the crystal's structure and ground state.", "r²SCAN can choose the wrong magnetic order, or give one to a crystal that really has none."], "caution": "The crystal's structure or ground state is in some doubt; see the notes after the results.", "structure": {"cell": {"a": 3.729, "c": 21.108}, "sites": [["Ag", "3a", 0, 0, 0], ["Cr", "3a", 0, 0, 0.1511], ["Se", "3a", 0, 0, 0.417], ["Se", "3a", 0, 0, 0.8801]], "relaxed_in": "r²SCAN", "starting_structure": "a measured one from the Crystallography Open Database"}, "values": {"has_imaginary_modes": false, "highest_frequency_cm-1": 288, "optical_frequencies_at_gamma_cm-1": [41, 41, 148, 148, 153, 204, 250, 250, 285], "highest_longitudinal_frequency_at_gamma_cm-1": 287, "frequencies_at_zone_boundary_cm-1": {"q = (0, 1/2, 1)": [22, 24, 87, 114, 121, 145, 155, 186, 202, 236, 239, 280], "q = (0, 0, 3/2)": [23, 23, 44, 44, 97, 114, 146, 146, 211, 251, 251, 288], "q = (1/2, 0, 1/2)": [26, 26, 90, 110, 128, 149, 150, 176, 212, 236, 236, 273]}, "dispersion_cm-1": {"(ζ, 0, 0)": {"ζ = 0": [0, 0, 0, 41, 44, 148, 151, 153, 204, 250, 262, 285], "ζ = 3/8*": [26, 26, 83, 100, 124, 152, 154, 161, 214, 237, 238, 278], "ζ = 3/4": [26, 28, 72, 81, 104, 136, 150, 174, 202, 242, 252, 272], "ζ = 9/8*": [26, 28, 53, 59, 82, 126, 148, 161, 206, 247, 259, 280], "ζ = 3/2": [22, 24, 87, 114, 121, 145, 155, 186, 202, 236, 239, 280]}, "(ζ, ζ, 0)": {"ζ = 0": [0, 0, 0, 41, 44, 148, 151, 153, 204, 250, 262, 285], "ζ = 1/6*": [26, 30, 65, 92, 121, 129, 158, 167, 206, 239, 256, 270], "ζ = 1/4": [19, 31, 90, 115, 128, 147, 159, 173, 208, 233, 249, 261], "ζ = 1/3*": [9, 31, 88, 122, 138, 148, 166, 179, 201, 227, 253, 255], "ζ = 1/2": [22, 24, 87, 114, 121, 145, 155, 186, 202, 236, 239, 280]}, "(0, 0, ζ)": {"ζ = 0": [0, 0, 0, 41, 41, 148, 148, 157, 204, 250, 250, 287], "ζ = 3/8*": [9, 9, 29, 41, 41, 148, 148, 153, 205, 251, 251, 287], "ζ = 3/4*": [17, 17, 42, 42, 56, 142, 147, 147, 208, 251, 251, 288], "ζ = 9/8*": [21, 21, 43, 43, 81, 127, 146, 146, 210, 251, 251, 288], "ζ = 3/2": [23, 23, 44, 44, 97, 114, 146, 146, 211, 251, 251, 288]}}, "density_of_states": {"bin_width_cm-1": 20, "percent_of_modes": [3, 14, 2, 4, 7, 8, 6, 13, 9, 2, 8, 7, 10, 8, 1]}, "mean_frequency_cm-1": 147, "mean_frequency_by_element_cm-1": {"Ag": 59, "Cr": 219, "Se": 156}, "debye_temperature_of_the_mean_frequency_K": 283, "widest_gap_cm-1": 13, "branch_groups": [{"branches": 8, "range_cm-1": [0, 186], "kinetic_energy_percent": {"Se": 57, "Ag": 35}}, {"branches": 1, "range_cm-1": [197, 214], "kinetic_energy_percent": {"Se": 70, "Ag": 17, "Cr": 13}}, {"branches": 3, "range_cm-1": [227, 288], "kinetic_energy_percent": {"Cr": 74, "Se": 25}}], "zero_point_energy_meV_per_atom": 27.4, "vibrational_free_energy_meV_per_atom": {"50 K": 26, "100 K": 19, "200 K": -6, "298 K": -43, "600 K": -198, "1000 K": -463}, "vibrational_entropy_J_per_K_mol_atoms": {"50 K": 8.1, "100 K": 17.2, "200 K": 31.0, "298 K": 40.2, "600 K": 57.1, "1000 K": 69.8}, "isochoric_heat_capacity_J_per_K_mol_atoms": {"50 K": 9.3, "100 K": 16.9, "200 K": 22.2, "298 K": 23.7, "600 K": 24.6, "1000 K": 24.8}, "isochoric_specific_heat_at_298_K_J_per_g_K": 0.298, "mean_on_site_force_constant_N_per_m": {"Ag": 42, "Cr": 159, "Se": 126}, "rms_displacement_along_one_axis_at_298_K_Å": {"Ag": 0.296, "Cr": 0.09, "Se": 0.096}, "rms_displacement_along_one_axis_at_0_K_Å": {"Ag": 0.07, "Cr": 0.043, "Se": 0.041}, "rms_displacement_by_axis_at_298_K_Å": {"Ag": {"c": 0.096, "perpendicular to c": 0.356}, "Cr": {"c": 0.095, "perpendicular to c": 0.088}, "Se": {"c": 0.099, "perpendicular to c": 0.094}}}, "measured": ["Measured: Debye temperature 172 K (polycrystal, from elastic constants, from pulse-echo speeds of sound at room temperature).", "Measured: highest zone-centre phonon 263.7 cm⁻¹ (single crystal, in the basal plane, 14 K, infrared reflectivity)."], "ground_state": {"method": "r²SCAN", "program": "dft", "energy_above_hull_meV_per_atom": 0, "magnetic_order": "antiferromagnetic"}, "notes_on_the_results": {"notes": ["The zone's boundary is listed only where a wave doubles the cell. The softest mode there has 94% of its kinetic energy on Ag, and moves the atoms mostly perpendicular to c. Ag moves furthest.", "The forces are those of its calculated antiferromagnetic order at 0 K.", "The remaining notes are on the crystal's structure and ground state.", "Learned potentials relaxed some other structures of this formula and put them higher, and DFT didn't calculate them, so one may still be lower.", "Without a U, the gap in r²SCAN of a compound with moments on an open d shell can be several times too narrow."]}, "run_times": {"this_property": ["r²SCAN single point (8 atoms, 400 k-points, spin-polarised): 42 s on 4 vCPUs (AMD EPYC).", "r²SCAN single point, 56 runs (spin-polarised): from 23 s (8 atoms, 400 k-points) to 2.2 min (32 atoms, 100 k-points) on 16 vCPUs, summing to 72 min.", "PBEsol+U single point, 14 runs (8 atoms, spin-polarised): from 8 s (64 k-points) to 27 s (392 k-points) on 4 vCPUs (AMD EPYC), summing to 3.3 min.", "PBEsol+U search for the lowest filling of the orbitals, 2 runs (8 atoms, 16 k-points, spin-polarised, light settings): 5 to 6 s each on 4 vCPUs (AMD EPYC).", "PBEsol+U relaxation (8 atoms, 128 k-points, spin-polarised, 6 steps): 27 s on 4 vCPUs (AMD EPYC).", "PBEsol+U single point with band energies, 5 runs (8 atoms, 256 k-points, spin-polarised): from 18 s (bands at 11 k-points) to 36 s (bands at 89 k-points) on 4 vCPUs (AMD EPYC), summing to 1.9 min.", "PBEsol+U DFPT permittivity and Born charges with their ground state (8 atoms, 256 k-points, 1,536-point k-mesh for the field's response in a reduced basis, spin-polarised): 9.6 min on 32 vCPUs (Intel Xeon).", "phonopy, phonon spectrum and thermal properties from given force constants (4 atoms): 2 s on 4 vCPUs (AMD EPYC).", "phonopy, phonon density of states from given force constants (4 atoms): 2 s on 4 vCPUs (AMD EPYC).", "phonopy, phonon dispersion from given force constants (4 atoms): 2 s on 4 vCPUs (AMD EPYC).", "Together these used 25 vCPU-hours."]}}